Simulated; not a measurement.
{"formula": "Pd5PtAu6", "space_group": "Immm", "property": "Bader charges", "method": {"name": "r²SCAN, with Bader's analysis of the density", "program": "our DFT code", "known_error": "In our tests on over 100 crystals, our DFT code's and VASP's mean charges of an element differed by 0.01 e in the median, and by about 0.3 e at most, in perchlorates, where our DFT code's match a calculation with all the electrons."}, "notes": ["A Bader charge is not an oxidation state: in a salt it's usually smaller, and in an alloy it also counts how the atoms share the space.", "Our own script averages the atoms' charges, and gives any maximum of the density on a bond between two like atoms of a non-metal or metalloid to those atoms.", "Electrons between the atoms, as in an electride, count as an atom's unless the density has a maximum there.", "The values leave out spin–orbit coupling."], "values": {"mean_charges_e": {"Pd": 0.08, "Pt": -0.12, "Au": -0.05}, "mean_basin_volumes_Å3": {"Pd": 15.0, "Pt": 17.1, "Au": 17.0}}, "structure": {"cell": {"a": 4.01, "b": 8.055, "c": 12.021}, "sites": [["Pd", "2a", 0, 0, 0], ["Pd", "4i", 0, 0, 0.3348], ["Pd", "4j", 0.5, 0, 0.1677], ["Pt", "2d", 0.5, 0, 0.5], ["Au", "4h", 0, 0.2521, 0.5], ["Au", "8l", 0, 0.249, 0.1669]], "relaxed_in": "r²SCAN", "starting_structure": "a calculated one from the Alexandria database"}, "ground_state": {"method": "r²SCAN", "program": "our DFT code", "energy_above_hull_meV_per_atom": 34, "magnetic_order": "none"}, "run_times": {"this_property": ["Our DFT code, r²SCAN single point with Bader charges (12 atoms, 432 k-points): 59 s on 4 vCPUs (Intel Xeon)."]}}